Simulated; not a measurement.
{"formula": "LaAg2Al4", "space_group": "Cmmm", "property": "electric field gradients and quadrupole couplings", "method": {"name": "r²SCAN", "program": "dft", "known_error": "In our tests on 74 crystals, 83 quadrupole couplings of various elements lay typically 10% from the measured ones, and within 25% four times in five, though small ones can be far off."}, "notes": ["The gradients are for atoms at rest. Vzz is the tensor's principal value of largest size. A coupling is the size of eQVzz/h, for the isotope's tabulated quadrupole moment Q (Stone, IAEA, INDC(NDS)-0833, 2021). A site's number counts its element's sites in the structure's order."], "caution": "Some of these results are doubtful; see the notes after them.", "structure": {"cell": {"a": 4.463, "b": 14.043, "c": 4.474}, "sites": [["La", "2a", 0, 0, 0], ["Ag", "4j", 0, 0.4039, 0.5], ["Al", "4i", 0, 0.3089, 0], ["Al", "4j", 0, 0.1879, 0.5]], "relaxed_in": "r²SCAN", "starting_structure": "a calculated one from the Alexandria database"}, "values": {"sites": {"La": {"Vzz_1e21_V_per_m2": 6.58, "asymmetry": 0.06, "isotope": "139La", "quadrupole_coupling_size_MHz": 32.8, "highest_NQR_line_MHz": 7.03}, "Ag": {"Vzz_1e21_V_per_m2": null}, "Al1": {"Vzz_1e21_V_per_m2": 1.52, "asymmetry": 0.91, "Vzz_axis": "along a", "isotope": "27Al", "quadrupole_coupling_size_MHz": 5.4, "highest_NQR_line_MHz": 1.45}, "Al2": {"Vzz_1e21_V_per_m2": 1.42, "asymmetry": 0.37, "Vzz_axis": "along c", "isotope": "27Al", "quadrupole_coupling_size_MHz": 5.02, "highest_NQR_line_MHz": 1.47}}}, "ground_state": {"method": "r²SCAN", "program": "dft", "energy_above_hull_meV_per_atom": 112, "magnetic_order": "none"}, "notes_on_the_results": {"notes": ["In 10²¹ V/m², Vzz comes out as −0.27 (asymmetry 0.40) at Ag. That isn't given as a value, since it changes much with the k-points.", "By Löwdin's projections, Al1's p orbital along the axis of Vzz holds 0.66 electrons, and the two across it 0.81 each on average; Al2's p orbital along the axis of Vzz holds 0.65 electrons, and the two across it 0.79 each on average. These counts move charge from anions to cations, so they compare only between sites with like neighbours, and to about 0.03 electron. In our tests an imbalance of under 0.2 electron followed the gradient poorly.", "At La, a coarser mesh of k-points may change the gradient by up to a quarter, or by 0.04 × 10²¹ V/m² where it is small.", "Where the asymmetry is near 1, Vzz's sign and axis say little."]}, "run_times": {"this_property": ["r²SCAN single point with electric field gradients, 2 runs (7 atoms): 15 s (1,344 k-points) and 26 s (2,808 k-points) on 16 vCPUs (Intel Xeon).", "r²SCAN single point (7 atoms, 648 k-points): 30 s on 4 vCPUs (Intel Xeon).", "Together these used 13 vCPU-minutes."]}}